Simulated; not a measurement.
{"formula": "Ti6Sb2N", "space_group": "P-3m1", "property": "electric field gradients and quadrupole couplings", "method": {"name": "r²SCAN", "program": "dft", "known_error": "In our tests on 74 crystals, none a known magnet or with a U, 83 quadrupole couplings lay typically 10% from the measured ones, but small ones can be far off, and in four salts with nearly degenerate d orbitals Fe's Mössbauer splittings were mostly 1.6 to 3 times too large."}, "notes": ["The gradients are for atoms at rest. Vzz is the tensor's principal value of largest size. A coupling is the size of eQVzz/h, for the isotope's tabulated quadrupole moment Q (Stone, IAEA, INDC(NDS)-0833, 2021).", "Spin–orbit coupling is left out, which can move the gradients at and beside Sb. In our tests it moved some heavy elements' by next to nothing, and Bi's in Bi₂Se₃ by over half.", "The gradients are those of the magnetic state, whose order, uneven filling of the orbitals or slight distortion can give a site a gradient or an asymmetry that the structure's symmetry forbids. Where it makes a site's atoms differ, the largest is given. An NQR line leaves out the hyperfine field of that order, which would split it."], "caution": "Some of these results are doubtful; see the notes after them.", "structure": {"cell": {"a": 5.873, "c": 4.814}, "sites": [["Ti", "6i", 0.1624, 0.8376, 0.2595], ["Sb", "2d", "1/3", "2/3", 0.752], ["N", "1a", 0, 0, 0]], "relaxed_in": "r²SCAN", "starting_structure": "a calculated one from the Alexandria database"}, "values": {"sites": {"Ti": {"Vzz_1e21_V_per_m2": -5.15, "asymmetry": 0.91, "isotope": "49Ti", "quadrupole_coupling_size_MHz": 30.7, "highest_NQR_line_MHz": 6.0}, "Sb": {"Vzz_1e21_V_per_m2": 0.61, "asymmetry": 0.0, "Vzz_axis": "along c", "isotope": "121Sb", "quadrupole_coupling_size_MHz": 7.99, "highest_NQR_line_MHz": 2.4}, "N": {"Vzz_1e21_V_per_m2": -0.8, "asymmetry": 0.0, "isotope": "14N", "quadrupole_coupling_size_MHz": 0.393, "highest_NQR_line_MHz": 0.295}}}, "ground_state": {"method": "r²SCAN", "program": "dft", "energy_above_hull_meV_per_atom": 43, "magnetic_order": "ferromagnetic", "kind_of_order_is_decided_in_this_method": false}, "notes_on_the_results": {"notes": ["By Löwdin's projections, Sb's p orbital along the axis of Vzz holds 1.32 electrons, and the two across it 1.30 each on average. These counts move charge from anions to cations, so they compare only between sites with like neighbours, and to about 0.03 electron. In our tests an imbalance of under 0.2 electron followed the gradient poorly.", "At Ti and N, a coarser mesh of k-points may change the gradient by up to a quarter, or by 0.04 × 10²¹ V/m² where it is small.", "Where the asymmetry is near 1, Vzz's sign and axis say little.", "The remaining notes are on the crystal's structure and ground state.", "The magnetic order is undecided, since the lowest states are too close to rank with confidence. DFT often gives a metal weak moments that the real one lacks, so this one's may not be real."]}, "run_times": {"this_property": ["r²SCAN single point with electric field gradients, 2 runs (9 atoms, spin-polarised): 49 s (1,440 k-points) and 76 s (3,264 k-points) on 16 vCPUs (AMD EPYC).", "r²SCAN single point (9 atoms, 750 k-points, spin-polarised): 33 s on 16 vCPUs (AMD EPYC).", "Together these used 42 vCPU-minutes."]}}